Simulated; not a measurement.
{"material": "amorphous Nb₂O₅", "defect": "Sb in place of Nb", "method": "These results are calculated by density functional theory, in the hybrid HSE06 unless a key names another functional. The film is modelled by 6 periodic cells, with no surface, which were chosen from 8 for a low energy and a wide gap. First the learned potential PET-MAD-S 1.6 quenched them from the melt at about 60 K/ps, with springs to keep hot anions from pairing. r²SCAN then aged each by keeping whichever of over 100 local disturbances lowered it, and r²SCAN+rVV10 relaxed it to zero stress. Plain r²SCAN then relaxed its atoms once more. Each site is a random Nb atom of a cell. The film only relaxes about the defect, and isn't melted or annealed with it, so an impurity that was there during growth may be bonded otherwise. Our plane-wave PAW DFT code relaxed each charge at fixed volume and spin, first in r²SCAN (500 eV) from distorted starts and from the neighbouring charges' structures, and then in HSE06 (450 eV) from the best of those, at Γ. Spin–orbit coupling and zero-point motion are left out. Charged cells have Kumagai and Oba's correction, and vertical levels that of Gake et al., both in our own code, with the film's dielectric constants from perturbation theory in r²SCAN, at Γ in one to three of its cells.", "known_error": "In our tests, mostly on vacancies, H and main-group guests in oxides and nitrides, a site's thermodynamic level in HSE06 moved by 0.05 eV in VASP at the same structures (root mean square), by 0.2 in a cell four times as large, and by 0.2 with 60% more starts, which moved a mean of six sites by 0.1. Most hardly moved, and a few by 1 eV or more. Those starts moved HSE06's vertical levels by 0.4 eV, and formation energies in both HSE06 and r²SCAN by 0.2, apart from two sites in Si₃N₄. Where we compared them, HSE06's gaps of such cells lay from about 1.5 eV under measured ones (SiO₂ and AlN) to about 1 over (Nb₂O₅), so whether a level near an edge is in a real film's gap isn't settled.", "check_against_measurements": "In HSE06, eleven vertical levels in amorphous oxides were 0.9 eV from measured absorption, photoemission and detrapping energies (root mean square), which misses our bar of 0.6, though an absorption also has the attraction that these leave out. The error in a change was 1.2 eV, against 2.1 for predicting none. HSE06's thermodynamic levels in two silicate glasses failed against redox potentials in melts: under 80% of pairs were in order, and changes were worse than predicting none. A melt compensates each charge and these cells don't, and the errors follow the defect's charge, by about 1 eV for each unit.", "warnings": ["Some of these results are doubtful; see the notes after them."], "definitions": "A level is the Fermi level at which two relaxed charges are equal in energy, whatever barrier lies between them. A vertical level keeps the atoms of its first charge, and has no attraction between electron and hole. Each method's edges are its own highest filled and lowest empty levels of the same cell with nothing added. They can be tail states, and they and the film's own traps can lie on the miscoordinated atoms that a fast quench leaves. U is the level at which a charge gains an electron less that at which it loses one. It is given only at sites where every carrier is on or beside the defect, and the spin on the Sb changes in both steps with no bond between anions made or broken, so its mean needn't be the difference of the mean levels. A carrier counts as spread if under about half of it lies in a sphere of 15 atoms' volume. So small a cell can't hold a shallow, hydrogen-like state. A state with no unpaired electron is spin-restricted. Each method has its own state of each charge, which is the lowest that it found, except that one with a spread carrier has to be 0.7 eV lower to count, and one with a carrier trapped elsewhere 0.5 eV. Charges that weren't tried can be lower, as the film itself can trap further carriers. A bond is any contact within 0.45 Å of the covalent radii's sum that no third atom bridges at over 80°. Formation energies have the Fermi level at the method's own valence edge, and exchange atoms with rhombohedral Sb and bcc Nb. They leave out what the glass itself gained, where undoing the defect shows a gain. If the Sb held all the change, its formal valence would be the charge plus 5. An atom's spin or share is that in its Voronoi cell.", "charges_tried": ["+1", "0", "−1", "−2"], "site": "1 of 6", "place_angstrom": [10.09, 7.29, 0.98], "bonds_of_the_Nb_that_was_there_in_r2scan": "O at 1.78, O at 1.94, O at 1.98, O at 2.00, O at 2.07, O at 2.48 Å", "the_host_cells_atoms_by_number_of_bonds_in_r2scan": {"Nb": {"5": 5, "6": 20, "7": 5}, "O": {"2": 46, "3": 28, "4": 1}}, "structure_before_relaxing_made_from_the_r2scan_host": {"lattice_angstrom": [[11.512, -0.015, 0.574], [-0.01, 10.748, 0.64], [0.573, 0.649, 11.351]], "positions_angstrom": {"Nb1": [6.66, 9.51, 2.52], "Nb2": [5.42, 9.87, 7.7], "Nb3": [1.35, 2.4, 8.86], "Nb4": [9.35, 10.82, 0.12], "Nb5": [4.85, 7.41, 5.69], "Nb6": [8.28, 1.23, 5.79], "Nb7": [1.37, 9.52, 9.82], "Nb8": [2.93, 7.28, 12.13], "Nb9": [1.31, 6.14, 6.34], "Nb10": [6.07, 6.37, 10.17], "Nb11": [9.18, 4.32, 4.48], "Nb12": [0.21, 3.39, 5.44], "Nb13": [8.45, 7.42, 4.72], "Nb14": [11.64, 7.8, 3.93], "Nb15": [4.45, 2.54, 7.27], "Nb16": [4.84, 9.69, 11.32], "Nb17": [7.38, 2.85, 9.11], "Nb18": [4.88, 6.33, 2.7], "Nb19": [8.22, 8.67, 9.58], "Nb20": [0.41, 5.66, 10.1], "Nb21": [8.89, 1.68, 2.22], "Nb22": [4.58, 11.41, 5.07], "Nb23": [0.83, 11.32, 3.8], "Nb24": [3.16, 1.67, 0.41], "Nb25": [9.33, 5.88, 8.01], "Nb26": [3.36, 6.82, 8.75], "Nb27": [10.92, 9.35, 7.28], "Nb28": [5.66, 3.29, 1.01], "Nb29": [5.6, 3.68, 4.57], "O30": [0.55, 2.57, 7.08], "O31": [9.12, 7.92, 11.44], "O32": [4.17, 7.73, 4.01], "O33": [11.04, 6.0, 12.29], "O34": [8.21, 5.82, 3.73], "O35": [5.47, 10.42, 3.51], "O36": [7.19, 9.56, 8.24], "O37": [9.99, 12.15, 1.37], "O38": [10.49, 0.82, -1.7], "O39": [3.96, 7.71, 1.37], "O40": [9.75, 2.8, 5.75], "O41": [4.13, 2.53, 5.24], "O42": [11.93, 7.79, 10.79], "O43": [4.77, 5.55, 8.98], "O44": [2.79, 2.76, 10.28], "O45": [1.93, 0.61, 9.08], "O46": [2.37, 6.08, 10.71], "O47": [7.7, 6.59, 9.14], "O48": [9.35, 10.58, 6.9], "O49": [2.84, 3.19, 7.82], "O50": [5.41, 2.15, 3.33], "O51": [1.75, 4.51, 5.46], "O52": [2.94, 11.13, 4.53], "O53": [3.98, 11.17, 11.95], "O54": [4.82, 10.13, 9.47], "O55": [0.87, 9.41, 3.04], "O56": [3.27, 6.6, 6.67], "O57": [9.48, 3.37, 2.92], "O58": [10.19, 8.12, 5.31], "O59": [9.85, 7.58, 2.89], "O60": [4.17, 11.39, 7.31], "O61": [8.54, 4.27, 8.42], "O62": [0.89, 2.18, 4.26], "O63": [4.3, 7.54, 10.4], "O64": [8.35, 1.92, 10.3], "O65": [7.4, 3.32, 4.95], "O66": [10.93, 4.8, 4.67], "O67": [11.14, 9.9, 11.85], "O68": [8.16, 10.55, 1.92], "O69": [0.44, 10.28, 5.51], "O70": [10.45, 5.92, 9.6], "O71": [6.74, 7.34, 5.71], "O72": [7.89, 1.93, 7.56], "O73": [4.99, 5.6, 4.65], "O74": [9.43, 8.01, 8.16], "O75": [6.58, 8.27, 10.51], "O76": [-0.81, 0.88, 2.57], "O77": [0.7, 6.99, 1.65], "O78": [1.66, 5.92, 8.36], "O79": [6.46, 0.56, 5.78], "O80": [6.72, 4.38, 10.44], "O81": [8.93, 10.21, 10.26], "O82": [5.55, 2.26, 8.82], "O83": [5.95, 6.1, 12.02], "O84": [4.77, 9.42, 5.85], "O85": [6.32, 7.53, 2.49], "O86": [0.52, 3.81, 9.87], "O87": [3.72, 3.36, 1.14], "O88": [3.06, 5.69, 2.24], "O89": [11.55, 9.89, 8.91], "O90": [4.96, 7.95, 7.81], "O91": [5.75, 4.5, 2.75], "O92": [1.84, 1.26, 1.68], "O93": [11.93, 7.75, 7.34], "O94": [2.58, 9.11, 11.28], "O95": [8.25, 1.01, 3.88], "O96": [8.87, 5.9, 6.17], "O97": [5.19, 1.59, 0.39], "O98": [5.5, 3.93, 6.63], "O99": [2.48, 8.59, 8.67], "O100": [11.13, 5.18, 7.26], "O101": [6.44, 10.24, 12.13], "O102": [7.82, 9.0, 4.05], "O103": [1.27, 6.96, 4.52], "O104": [7.43, 2.61, 1.48], "Sb105": [10.09, 7.29, 0.98]}}, "gap_in_hse06_ev": 4.23, "gap_in_r2scan_ev": 3.12, "levels": [{"charges": "+1/0", "above_valence_edge_in_hse06_ev": 1.28, "below_conduction_edge_in_hse06_ev": 2.95, "above_valence_edge_in_r2scan_ev": 0.07, "notes_on_hse06": ["Here a carrier lies mainly on the film's atoms beyond the defect's first neighbours at charge +1, in a trap that the film has anyway or that the defect made."]}, {"charges": "0/−1", "above_valence_edge_in_hse06_ev": 3.66, "below_conduction_edge_in_hse06_ev": 0.57, "above_valence_edge_in_r2scan_ev": 2.82}, {"charges": "−1/−2", "above_valence_edge_in_hse06_ev": 2.07, "below_conduction_edge_in_hse06_ev": 2.16, "above_valence_edge_in_r2scan_ev": 1.34}, {"charges": "0/−2", "above_valence_edge_in_hse06_ev": 2.86, "below_conduction_edge_in_hse06_ev": 1.37, "above_valence_edge_in_r2scan_ev": 2.08}], "vertical_levels": [{"from_charge": "−1", "to_charge": "0", "above_valence_edge_in_hse06_ev": 1.84, "below_conduction_edge_in_hse06_ev": 2.39}, {"from_charge": "−1", "to_charge": "−2", "above_valence_edge_in_hse06_ev": 3.66, "below_conduction_edge_in_hse06_ev": 0.57}, {"from_charge": "−2", "to_charge": "−1", "above_valence_edge_in_hse06_ev": 0.49, "below_conduction_edge_in_hse06_ev": 3.74}], "u_by_charge_in_hse06_ev": {"−1": -1.59}, "states_in_hse06": [{"charge": "+1", "unpaired_electrons": 1, "carriers": "some trapped elsewhere in the film", "lowest_of_the_charges_tried_at_fermi_levels": "below 1.28 eV", "formation_energy_in_r2scan_ev": 5.38, "correction_included_in_hse06_ev": 0.03, "bonds_of_the_added_Sb": "O at 1.91, O at 1.93, O at 1.96, O at 1.97, O at 1.97, O at 2.29 Å", "atoms_with_most_spin": [{"atom": "O87", "spin": 0.51, "from_the_added_atom_angstrom": 6.5, "bonds": "Nb at 1.99, Nb at 2.02 Å"}, {"atom": "O97", "spin": 0.51, "from_the_added_atom_angstrom": 7.2, "bonds": "Nb at 1.93, Nb at 2.06 Å"}], "other_minima": [{"uncorrected_energy_over_this_in_hse06_ev": 0.54, "unpaired_electrons": 1, "carriers": "on or beside the defect"}, {"uncorrected_energy_over_this_in_hse06_ev": 1.0, "unpaired_electrons": 1, "carriers": "on or beside the defect"}], "unpaired_electrons_tried_in_either_method": [1], "starts": {"HSE06": 5, "r²SCAN": 11}, "largest_force_ev_per_angstrom": 0.027, "relaxed_positions_of_atoms_that_moved_over_0.15_angstrom": {"Nb2": [5.55, 9.77, 7.7], "Nb7": [1.58, 9.51, 9.59], "Nb19": [8.35, 8.6, 9.73], "Nb24": [3.05, 1.51, 0.36], "Nb28": [5.8, 3.44, 1.02], "O33": [11.19, 6.05, 12.21], "O38": [10.53, 0.7, -1.58], "O42": [11.96, 8.01, 10.78], "O44": [2.58, 2.64, 10.34], "O45": [2.0, 0.59, 8.87], "O50": [5.47, 2.09, 3.5], "O59": [9.88, 7.42, 2.9], "O60": [4.34, 11.4, 7.34], "O67": [10.83, 9.94, 12.21], "O68": [8.01, 10.75, 1.94], "O77": [0.69, 7.16, 1.54], "O79": [6.56, 0.38, 5.74], "O87": [3.8, 3.27, 0.92], "O88": [3.03, 5.66, 2.07], "O91": [5.6, 4.46, 2.74], "O94": [2.69, 9.15, 11.13], "O97": [5.09, 1.69, 0.6], "O99": [2.63, 8.58, 8.47], "O102": [7.89, 8.96, 3.88]}}, {"charge": "0", "unpaired_electrons": 0, "lowest_of_the_charges_tried_at_fermi_levels": "above 1.28 eV and below 2.86 eV", "formation_energy_in_r2scan_ev": 5.45, "bonds_of_the_added_Sb": "O at 1.91, O at 1.95, O at 1.95, O at 1.97, O at 1.97, O at 2.24 Å", "unpaired_electrons_tried_in_either_method": [0], "starts": {"HSE06": 2, "r²SCAN": 9}, "largest_force_ev_per_angstrom": 0.037, "relaxed_positions_of_atoms_that_moved_over_0.15_angstrom": {"Nb2": [5.58, 9.73, 7.71], "Nb4": [9.27, 10.77, 0.27], "Nb7": [1.6, 9.53, 9.51], "Nb19": [8.37, 8.57, 9.76], "Nb20": [0.47, 5.62, 9.96], "O30": [0.4, 2.6, 7.18], "O31": [9.18, 7.8, 11.37], "O32": [4.03, 7.65, 4.01], "O33": [11.24, 6.05, 12.2], "O34": [8.09, 5.76, 3.8], "O35": [5.44, 10.31, 3.6], "O36": [7.27, 9.43, 8.3], "O37": [9.86, 12.29, 1.34], "O38": [10.7, 0.53, -1.42], "O42": [11.93, 8.13, 10.79], "O44": [2.55, 2.58, 10.34], "O45": [2.14, 0.57, 8.71], "O46": [2.38, 6.2, 10.57], "O50": [5.5, 2.01, 3.54], "O53": [4.06, 11.23, 11.83], "O59": [9.91, 7.29, 2.94], "O60": [4.4, 11.4, 7.33], "O67": [10.69, 9.92, 12.4], "O68": [7.97, 10.8, 1.94], "O71": [6.75, 7.48, 5.61], "O72": [7.74, 1.95, 7.48], "O76": [-0.72, 1.0, 2.48], "O77": [0.68, 7.21, 1.51], "O79": [6.6, 0.28, 5.7], "O87": [3.66, 3.48, 0.67], "O88": [2.97, 5.74, 2.1], "O90": [5.08, 7.81, 7.78], "O91": [5.38, 4.36, 2.71], "O92": [1.99, 1.36, 1.79], "O94": [2.69, 9.18, 11.09], "O97": [5.14, 1.58, 0.67], "O99": [2.64, 8.55, 8.44], "O102": [7.96, 8.93, 3.79], "O104": [7.38, 2.79, 1.53]}}, {"charge": "−1", "unpaired_electrons": 1, "carriers": "on or beside the defect", "formation_energy_in_r2scan_ev": 8.26, "correction_included_in_hse06_ev": 0.02, "bonds_of_the_added_Sb": "O at 1.93, O at 2.00, O at 2.03, O at 2.17, O at 2.24 Å", "atoms_with_most_spin": [{"atom": "Sb105", "spin": 0.31}, {"atom": "O59", "spin": 0.17, "from_the_added_atom_angstrom": 2.2, "bonds": "Nb at 1.99, Nb at 2.12, Sb at 2.17 Å"}, {"atom": "O67", "spin": 0.11, "from_the_added_atom_angstrom": 2.2, "bonds": "Nb at 1.95, Sb at 2.24, Nb at 2.25 Å"}, {"atom": "O31", "spin": 0.1, "from_the_added_atom_angstrom": 1.9, "bonds": "Sb at 1.93, Nb at 1.95 Å"}], "other_minima": [{"uncorrected_energy_over_this_in_hse06_ev": 0.38, "unpaired_electrons": 1, "carriers": "some trapped elsewhere in the film"}], "unpaired_electrons_tried_in_either_method": [1], "starts": {"HSE06": 2, "r²SCAN": 13}, "largest_force_ev_per_angstrom": 0.043, "relaxed_positions_of_atoms_that_moved_over_0.15_angstrom": {"O31": [9.07, 7.76, 11.24], "O59": [9.89, 7.43, 3.13], "O67": [11.17, 10.03, 11.77]}}, {"charge": "−2", "unpaired_electrons": 0, "carriers": "on or beside the defect", "lowest_of_the_charges_tried_at_fermi_levels": "above 2.86 eV", "formation_energy_in_r2scan_ev": 9.6, "correction_included_in_hse06_ev": 0.1, "bonds_of_the_added_Sb": "O at 1.94, O at 2.02, O at 2.03 Å", "unpaired_electrons_tried_in_either_method": [0, 2], "starts": {"HSE06": 1, "r²SCAN": 27}, "largest_force_ev_per_angstrom": 0.016, "relaxed_positions_of_atoms_that_moved_over_0.15_angstrom": {"Nb7": [1.23, 9.55, 9.96], "Nb8": [2.82, 7.29, 12.24], "Nb9": [1.26, 6.07, 6.49], "Nb11": [9.29, 4.43, 4.54], "Nb12": [0.34, 3.32, 5.38], "Nb13": [8.42, 7.31, 4.86], "Nb14": [11.53, 7.6, 4.16], "Nb26": [3.45, 7.04, 8.61], "Nb29": [5.76, 3.76, 4.56], "O31": [9.0, 7.61, 11.09], "O33": [10.89, 5.81, 12.24], "O34": [7.78, 5.65, 4.14], "O35": [5.69, 10.39, 3.58], "O38": [10.4, 1.0, -1.72], "O41": [4.27, 2.62, 5.2], "O42": [11.84, 7.81, 10.98], "O46": [2.2, 5.97, 11.07], "O47": [7.6, 6.56, 9.03], "O52": [3.08, 11.17, 4.49], "O55": [0.61, 9.32, 3.17], "O58": [10.13, 8.24, 5.47], "O59": [9.91, 6.54, 3.71], "O60": [4.29, 11.52, 7.28], "O61": [8.63, 4.29, 8.56], "O62": [1.0, 2.06, 4.27], "O66": [11.14, 4.63, 4.69], "O67": [11.23, 10.18, 11.74], "O70": [10.6, 5.99, 9.54], "O77": [0.67, 6.98, 1.83], "O78": [1.82, 5.97, 8.43], "O92": [1.87, 1.08, 1.65], "O96": [9.04, 5.85, 6.28], "O102": [8.06, 8.67, 3.68], "Sb105": [9.84, 7.13, 1.05]}}], "notes_on_the_results": {"warnings": ["A later check found that this learned potential's quench tends to leave Nb₂O₅ too open. We haven't tested how that affects the defects."]}}